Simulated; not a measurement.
{"formula": "RbBa2PaO5", "space_group": "Immm", "property": "spin–orbit splittings at the band edges", "method": {"name": "r²SCAN with spin–orbit coupling", "program": "dft", "known_error": "In our tests on 11 semiconductors with no atom heavier than tellurium, r²SCAN's split-off energies were typically 5% under the measured ones (in Carrier and Wei, arXiv:cond-mat/0403409), while its gaps are usually too narrow, and its spin splittings have had only one test against measurement (Sakano et al., arXiv:1205.3005)."}, "notes": ["The bands, and so the gap, were made self-consistent with spin–orbit coupling, with no atom moved.", "The crystal has an inversion, which with time reversal keeps every level twofold, so no band's spins are split.", "Coordinates of k are in the reciprocal axes of the conventional cell.", "The remaining notes are on the crystal's structure and ground state.", "Few compounds of Pa have been made, so a missing competing phase is likelier than usual.", "Where empty 5f levels set the gap, that in r²SCAN can be far narrower than a hybrid functional's, and we haven't tested it against measurement.", "With spin–orbit coupling a gap in r²SCAN is usually too narrow, so it needn't be nearer the real one than the gap without."], "structure": {"cell": {"a": 4.432, "b": 6.614, "c": 12.456}, "sites": [["Rb", "2a", 0, 0, 0], ["Ba", "4j", 0.5, 0, 0.2739], ["Pa", "2c", 0.5, 0.5, 0], ["O", "2d", 0.5, 0, 0.5], ["O", "8l", 0, 0.2173, 0.3689]], "relaxed_in": "r²SCAN", "starting_structure": "a calculated one from the Alexandria database"}, "values": {"r²SCAN_gap_without_the_coupling_eV": 3.32, "r²SCAN_gap_with_the_coupling_eV": 3.04, "valence_top_at": "zone-boundary point k = (0, 0, 1)", "conduction_bottom_at": "near k = (0.31, 0, 0.98)", "valence_spin_splitting_meV": 0, "valence_spin_splitting_coefficient_α_eV_Å": 0, "conduction_spin_splitting_meV": 0, "conduction_spin_splitting_coefficient_α_eV_Å": 0}, "ground_state": {"method": "r²SCAN", "program": "dft", "energy_above_hull_meV_per_atom": 11, "magnetic_order": "none"}, "notes_on_the_results": {"notes": ["Without the coupling, the valence edge at the zone-boundary point k = (0, 0, 1) has three levels within 342 meV. With it, the second pair of levels there lies 281 meV lower than the first, and the third 745 meV lower. The closest fit to one threefold level has a split-off energy of 551 meV. That doesn't count as a value, since levels so far apart may be unrelated, and fit by chance.", "Without the coupling, the conduction edge isn't a threefold level that lies clear of the other bands, so it gets no split-off energy."]}, "run_times": {"this_property": ["r²SCAN+SOC single point with band energies (9 atoms, 48 k-points, with a search for the band edges over many further k-points): 16 s on 16 vCPUs (Intel Xeon)."]}}